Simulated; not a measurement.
{"formula": "CuAlSeS", "space_group": "I2_12_12_1", "property": "large polarons", "method": {"name": "r²SCAN, by Fröhlich's model and Feynman's solution of it, from the band masses, the Born charges and the vibrations at Γ", "program": "dft", "known_error": "In our tests on six simple semiconductors and halides, the electrons' coupling lay within 20% of the value that follows from measurements in five (listed by Devreese, arXiv:cond-mat/0004497) and was half of it in CuCl (whose measured phonon we took from memory), and holes, edges of d or f bands and compounds of Pb, Bi or Po weren't tested."}, "notes": ["Spin–orbit coupling is left out. Where an edge is made of the levels of Se, other than s levels, it can change that carrier's mass severalfold, and the other values change with the mass.", "Masses are in electron masses, at the polar phonons' energy from each band edge, and α is the Fröhlich coupling. The model leaves out short-range forces, which can trap a carrier whatever its α.", "The remaining notes are on the crystal's structure and ground state.", "r²SCAN puts Cu's and Ag's filled d levels too high, so such a compound's gap is typically 0.6 to 1.1 eV too narrow, and can close."], "values": {"electron_frohlich_coupling": 0.297, "electron_polaron_binding_meV": 14, "electron_polaron_mass_m_e": 0.25, "hole_frohlich_coupling": 0.644, "hole_polaron_binding_meV": 31, "hole_polaron_mass_m_e": 1.3, "mean_longitudinal_polar_phonon_meV": 47}, "structure": {"cell": {"a": 5.446, "b": 5.435, "c": 10.767}, "sites": [["Cu", "4c", 0, 0.25, 0.1395], ["Al", "4c", 0, 0.25, 0.6297], ["Se", "4b", 0.25, 0.4978, 0], ["S", "4a", 0.2614, 0, 0.25]], "relaxed_in": "r²SCAN", "starting_structure": "a calculated one from the Materials Project"}, "ground_state": {"method": "r²SCAN", "program": "dft", "energy_above_hull_meV_per_atom": 9, "magnetic_order": "none"}, "notes_on_the_results": {"notes": ["ε∞ is 6.47 and ε₀ is 8.43, and 1/ε∞ − 1/ε₀, as a mean over directions, is 0.0358. The longitudinal polar modes that screen most lie between 24 and 56 meV.", "Electrons, at Γ: the conductivity mass is 0.24, and α uses ⟨√m⟩² = 0.23. Summed over the polar modes, α is 0.30, and with a mean phonon of 47 meV the length √(ħ/2mω) is 18.7 Å. The polaron is bound by 14.1 meV, and its mass is 0.25.", "Holes, at Γ: the conductivity mass is 1.2, and α uses ⟨√m⟩² = 1.1. Summed over the polar modes, α is 0.64, and with a mean phonon of 47 meV the length √(ħ/2mω) is 8.6 Å. The polaron is bound by 30.6 meV, and its mass is 1.3. By direction and band, the masses run from about 0.37 to 2.0 or more, so one mass stands for them only roughly.", "Each band within 0.12 eV of an edge is calculated out to 0.4 Å⁻¹ from it, and interpolated smoothly between the calculated directions. The conductivity mass is from the carriers' mean squared speed in those bands, by Boltzmann's weights. Their kT is set to two fifths of the phonons' energy, so that a parabolic band's current would be carried at that energy.", "For the coupling and the range of masses, a band is taken as a parabola in each direction, which understates α and the polaron's mass where it flattens further out. Where it doesn't reach the phonons' energy, the parabola is fitted where it comes nearest to that, and is rough. In the coupling, a split-off band counts by its Boltzmann factor at 300 K, or is left out if it's over 0.04 eV away and flat in some direction. A polaron's mass is the conductivity mass times the factor that Feynman's whole solution gives for the ellipsoid that best fits its band."]}, "run_times": {"this_property": ["r²SCAN DFPT Γ-point phonons, permittivity and Born charges with their ground state (8 atoms, 96 k-points, 192-point k-mesh for the field's response in a reduced basis): 4.6 min on 16 vCPUs (AMD EPYC).", "r²SCAN single point with band energies, 3 runs (8 atoms, 72 k-points): from 5 s (bands at 20 k-points) to 40 s (bands at 169 k-points) on 4 vCPUs, summing to 65 s.", "Together these used 78 vCPU-minutes."]}}